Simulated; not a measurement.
{"formula": "Pt14CuIn", "space_group": "Amm2", "property": "relaxed structure and formation energy", "method": {"name": "r²SCAN", "program": "dft", "known_error": "On alloys and other crystals with few anions or none in our tests, it missed measured formation enthalpies by 0.05 eV per atom and volumes by 1.5% on average. Its competing phases and elements may have used any of our builds. Put on one zero, their energies agreed within 0.13 meV per atom in nine of ten, but about one magnetic run in fifty ended in another state."}, "notes": ["A learned potential took the relaxation's first steps, and DFT finished it. No distortion of lower symmetry was looked for, except any that an order of spins or orbitals brings, so the crystal may be unstable against one.", "The values with spin–orbit coupling rest on a further run, with no atom moved. All the others leave it out.", "The hull is built from a list of measured and predicted phases of these elements, in the same method. Most of those were relaxed by a learned potential and then loosely by DFT, which in a few left the potential's cell as it was.", "In our tests the cohesive energies of 22 transition metals missed by 0.4 eV per atom on average, and a compound carries its elements' errors in proportion.", "The states at the Fermi level are averaged over about 0.1 eV.", "A label such as Pt1 counts that element's sites, in the structure's order.", "The formation energy is relative to fcc Pt, fcc Cu and tetragonal In.", "Our list of phases has no other structure of this formula, so none was compared."], "structure": {"cell": {"a": 9.266, "b": 5.526, "c": 9.589}, "sites": [["Pt", "2a", 0, 0, 0.0008], ["Pt", "2a", 0, 0, 0.5], ["Pt", "4c", 0.2506, 0, 0.6627], ["Pt", "4c", 0.2557, 0, 0.1647], ["Pt", "4d", 0, 0.2495, 0.2505], ["Pt", "4e", 0.5, 0.25, 0.0765], ["Pt", "8f", 0.2541, 0.2477, 0.4132], ["Cu", "2b", 0.5, 0, 0.3275], ["In", "2b", 0.5, 0, 0.8269]], "relaxed_in": "r²SCAN", "before_relaxation": {"source": "a calculated one from the Alexandria database", "space_group": "Amm2", "cell": {"a": 9.335, "b": 5.59, "c": 9.687}, "sites": [["Pt", "2a", 0, 0, 0], ["Pt", "2a", 0, 0, 0.4992], ["Pt", "4c", 0.2501, 0, 0.6639], ["Pt", "4c", 0.2552, 0, 0.1661], ["Pt", "4d", 0, 0.2496, 0.2496], ["Pt", "4e", 0.5, 0.2499, 0.0794], ["Pt", "8f", 0.2532, 0.2477, 0.4145], ["Cu", "2b", 0.5, 0, 0.3302], ["In", "2b", 0.5, 0, 0.8296]]}}, "values": {"formation_energy_eV_per_atom": -0.097, "energy_above_hull_meV_per_atom": 53, "cohesive_energy_eV_per_atom": 5.46, "band_gap_eV": 0.0, "states_at_fermi_level_per_eV_per_atom": 1.3, "unenhanced_sommerfeld_coefficient_mJ_per_K2_per_mol_of_atoms": 3.06, "density_g_per_cm3": 19.68, "volume_Å3_per_atom": 15.34, "magnetic_order": "none", "formation_energy_with_spin_orbit_eV_per_atom": -0.09, "band_gap_with_spin_orbit_eV": 0.0, "states_at_fermi_level_with_spin_orbit_per_eV_per_atom": 1.21, "dimensions_of_bonding": 3, "is_polar": true, "nearest_neighbours_Å": {"Pt–Pt": 2.74, "Pt–Cu": 2.75, "Cu–In": 2.76}, "neighbours": {"Pt1, Pt2 and Pt5": "12 Pt at 2.76 to 2.86 Å [anticuboctahedron]", "Pt3": "11 Pt at 2.76 to 2.83 Å and 1 In at 2.80 Å [cuboctahedron]", "Pt4": "11 Pt at 2.75 to 2.86 Å and 1 Cu at 2.75 Å [cuboctahedron]", "Pt6": "2 Cu at 2.76 and 2.77 Å, 8 Pt at 2.76 to 2.82 Å and 2 In at 2.76 and 2.77 Å [anticuboctahedron]", "Pt7": "10 Pt at 2.74 to 2.86 Å, 1 Cu at 2.78 Å and 1 In at 2.80 Å [cuboctahedron]", "Cu": "10 Pt at 2.75 to 2.78 Å and 2 In at 2.76 Å [anticuboctahedron]", "In": "2 Cu at 2.76 Å and 10 Pt (2 at 2.76, 2 at 2.77 and 6 at 2.80 Å) [anticuboctahedron]"}, "lowest_mixture_of_other_formulas": [{"formula": "Pt7Cu", "space_group": "Fm-3m", "share_of_atoms": 0.5, "formation_energy_eV_per_atom": -0.082, "structure_is_from": "the Materials Project"}, {"formula": "Pt3In", "space_group": "Pm-3m", "share_of_atoms": 0.25, "formation_energy_eV_per_atom": -0.433, "structure_is_from": "the Materials Project"}, {"formula": "Pt", "share_of_atoms": 0.25}], "energy_above_that_mixture_meV_per_atom": 53}, "notes_on_the_results": {"notes": ["No lower state came from starting with parallel or opposed spins."]}, "run_times": {"relaxation_and_ground_state": ["The learned potential PET-MAD, first guess at the structure, which DFT may not use (16 atoms): 12 s on 4 vCPUs (AMD EPYC).", "r²SCAN single point, 2 runs (16 atoms): 17 s (128 k-points, light settings) and 22 s (48 k-points, spin-polarised) on 4 vCPUs (AMD EPYC).", "r²SCAN single point, 22 runs (16 atoms): from 12 s to 52 s (both of those: 128 k-points, spin-polarised, light settings) on 16 vCPUs, summing to 8.8 min.", "r²SCAN relaxation, 2 runs (16 atoms, 5 steps): 13 s (180 k-points) and 2.3 min (1,008 k-points) on 16 vCPUs.", "r²SCAN single point with band energies (16 atoms, 180 k-points, bands at 154 k-points): 24 s on 16 vCPUs (AMD EPYC).", "r²SCAN single point with density of states (16 atoms, 108 k-points, 864-point k-mesh for the density of states): 15 s on 16 vCPUs (AMD EPYC).", "r²SCAN+SOC single point with density of states (16 atoms, 108 k-points, 864-point k-mesh for the density of states): 3.4 min on 16 vCPUs (Intel Xeon).", "Together these used 4.2 vCPU-hours."]}}